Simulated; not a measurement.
{"formula": "SrYNi2Ge4", "space_group": "Amm2", "property": "optical response and colour of a metal", "method": {"name": "r²SCAN", "program": "dft", "known_error": "In our tests on 21 metals, its reflectance near 633 nm missed the measured one by 4 percentage points in the median, but by 19 to 28 in copper, TiN and AuAl₂, and in an earlier test by 38 in VN."}, "notes": ["The spectrum is that of independent particles, without local fields or spin–orbit coupling. The free electrons' damping isn't calculated, but taken as 0.1 eV. The transitions between bands are smeared by 0.1 eV, and their lifetimes, which would smooth peaks and dips, are left out.", "A reflectance is a flat surface's at normal incidence, and the colour is that of its mirror reflection in daylight. They and ε are means over polarisations. The film is free-standing and has that mean ε, and the sunlight is AM1.5G. The sphere is far smaller than the wavelength, and a value for a range is a mean over photon energy. The dip is the lowest clear local minimum from 390 to 750 nm, and its place is only rough.", "The lowest plasmon is taken as the first energy at which ε₁ rises through zero with an ε₂ under 2, or under 5 if that zero is sharp. The strongest peak of energy loss can lie far higher. Over 8 eV ε₁ often grazes zero, so the plasmon can be many eV wide, and another zero could have counted. Its energy hasn't been tested against measurement."], "values": {"unscreened_plasma_energy_of_free_electrons_eV": 4.66, "least_unscreened_plasma_energy_over_polarisations_eV": 3.37, "polarisation_of_plasmon_and_onset": "along a", "lowest_plasmon_eV": 15.29, "interband_onset_eV": null, "reflectance_percent": {"450 nm": 40, "550 nm": 44, "633 nm": 43, "650 nm": 44}, "permittivity_at_633_nm": {"ε1": 2.4, "ε2": 13}, "dip_in_reflectance": {"wavelength_nm": 460, "reflectance_percent": 40}, "interband_ε2": {"0.5 eV": 49, "0.75 eV": 31, "1 eV": 22, "1.25 eV": 16, "1.5 eV": 13, "2 eV": 13, "3 eV": 13, "5 eV": 9.0}, "colour_CIELAB": {"L*": 72, "a*": -1, "b*": 3, "C*": 3}, "sunlight_absorbed_by_an_opaque_piece_percent": 46, "daylight_through_a_10_nm_film_percent": 33, "width_of_hyperbolic_range_eV": 0.0, "absorption_of_a_small_sphere_in_water_um2_per_um3": {"400 to 700 nm": 17, "700 to 1350 nm": 8.8}, "mean_interband_ε2_from_800_to_2500_nm": 24}, "structure": {"cell": {"a": 4.129, "b": 4.238, "c": 16.995}, "sites": [["Sr", "2a", 0, 0, 0], ["Y", "2b", 0.5, 0, 0.2183], ["Ni", "2a", 0, 0, 0.7855], ["Ni", "2b", 0.5, 0, 0.4238], ["Ge", "2a", 0, 0, 0.3549], ["Ge", "2a", 0, 0, 0.6518], ["Ge", "2b", 0.5, 0, 0.566], ["Ge", "2b", 0.5, 0, 0.8545]], "relaxed_in": "r²SCAN", "starting_structure": "a calculated one from the Open Quantum Materials Database"}, "ground_state": {"method": "r²SCAN", "program": "dft", "energy_above_hull_meV_per_atom": 20, "magnetic_order": "none"}, "notes_on_the_results": {"notes": ["The free electrons' plasma energy is 4.66 eV (5.4 along a, 4.9 along b and 3.4 along c). The plasmon is given for light polarised along a, where the crystal conducts best. That polarisation's ε₁ first rises through zero at 1.91 eV, but with an ε₂ of 11 that is too damped to count as a plasmon. The lowest zero that is sharp, or has little loss, is the plasmon at 15.29 eV.", "For light polarised along a, the ε₂ of the transitions between bands is already over 1 at 0.3 eV, the lowest energy that is looked at, so no onset is given. A clear window, in which it stays under 1 just above the plasmon, is looked for only where the plasmon lies under 5 eV.", "The absorption of a small sphere of it in water has no strong, clear peak between 0.5 and 5 eV, but rises to 57 μm² per μm³ by 5 eV. The sphere's plasmon needs ε₁ near −3.5 and a small ε₂.", "From 3.67 eV to 4.58 eV, ε₁ is negative for one polarisation and positive for another, and that is the widest of several such stretches. But to count as hyperbolic it has to be larger in size than ε₂ in both, and no such range is 0.05 eV wide. Within that stretch it comes nearest at 4.16 eV, where ε is −0.01 + 12i along a, 3.2 + 12i along b and −1.8 + 10i along c."]}, "run_times": {"this_property": ["r²SCAN single point with independent-particle optics (8 atoms, 432 k-points, 216-point k-mesh for the optics, 122 bands, k·p interpolation between the k-points): 77 s on 4 vCPUs (AMD EPYC)."]}}